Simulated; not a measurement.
{"formula": "Sm3MnGaS7", "space_group": "P6_3", "property": "band gap", "method": {"name": "HSE06, without phonons or spin–orbit coupling", "program": "our DFT code", "known_error": "In our tests on eight chalcogenides of divalent manganese, HSE06 missed the measured gap by 0.3 eV on average, and was about 1 eV too narrow in the one oxide."}, "notes": ["HSE06's band edges were sought on its k-mesh, at points where the ground state's bands lie at or near their edges, and where its own levels pointed to a narrower gap. So a place that symmetry doesn't fix is usually taken from those bands, and is only rough.", "Real 4f levels can lie within the gap, and absorb light below it.", "Excitations within a partly filled d shell can absorb light far below this gap.", "Coordinates of k are in the reciprocal axes of the conventional cell.", "The remaining notes are on the crystal's structure and ground state.", "Sm is calculated as trivalent, with its 4f electrons held in the core, so their moment and levels are left out. Its PAW file is pslibrary's, regenerated with an added f projector that was set by agreement with VASP.", "Sm's empty 4f level may really lie below the conduction band, and narrow the gap.", "r²SCAN can choose the wrong magnetic order, or give one to a crystal that really has none."], "structure": {"cell": {"a": 9.863, "c": 6.159}, "sites": [["Sm", "6c", 0.1511, 0.3781, 0], ["Mn", "2a", 0, 0, 0.31], ["Ga", "2b", "1/3", "2/3", 0.4223], ["S", "2b", "1/3", "2/3", 0.7868], ["S", "6c", 0.1, 0.2398, 0.5751], ["S", "6c", 0.0928, 0.5728, 0.2692]], "relaxed_in": "r²SCAN", "starting_structure": "a calculated one from the Materials Project"}, "values": {"band_gap_eV": 2.81, "gap_type": "indirect", "valence_top_at": "A", "conduction_bottom_at": "near k = (0.31, 0.34, 0.43)", "least_direct_gap_eV": 2.93, "least_direct_gap_at": "near k = (0.26, 0.09, 0.44)"}, "ground_state": {"method": "r²SCAN", "program": "our DFT code", "energy_above_hull_meV_per_atom": 0, "band_gap_eV": 1.84, "magnetic_order_without_4f_moments": "antiferromagnetic"}, "run_times": {"this_property": ["Our DFT code, HSE06 single point with band energies (24 atoms, 36 k-points, bands at 4 k-points, spin-polarised): 9.4 min on 32 vCPUs (AMD EPYC)."]}}